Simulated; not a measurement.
{"formula": "CoP4O11", "space_group": "P2_1/c", "property": "effective masses", "method": {"name": "r²SCAN+U without spin–orbit coupling or phonons, as the bare bands' conductivity masses, averaged over each edge's carriers at 300 K", "program": "The DFT code and BoltzTraP2 26.3.1"}, "notes": ["A carrier's mass is the harmonic mean over directions.", "The distance to the next band is the least at one k-point, among the states within 0.1 eV of the edge.", "The moments are held in their order, which a real crystal may have lost at 300 K. Another order, even of nearly the same energy, can halve or double a heavy mass.", "Values are capped at 50 mₑ. A heavier mass is only rough, and the interpolation's noise can make it far too light.", "These masses can depend strongly on the U, and with the same U two codes differed by a quarter in one of our tests. Real carriers in such a crystal may hop as small polarons, which are left out.", "The remaining notes are on the crystal's structure and ground state.", "A crystal with this formula and space group has been made, but this one began from another, predicted structure, and needn't have the same arrangement of atoms.", "In our tests on oxides, the gap in r²SCAN with a U missed measured ones by 0.5 eV on average, and was about as often too wide as too narrow.", "r²SCAN+U can choose the wrong magnetic order, or give one to a crystal that really has none."], "caution": "Some of these results are doubtful; see the notes after them.", "structure": {"cell": {"a": 8.134, "b": 12.372, "c": 11.05, "beta": 130.53}, "sites": [["Co", "4e", 0.0101, 0.0334, 0.2375], ["P", "4e", 0.0004, 0.211, 0.6031], ["P", "4e", 0.3386, 0.503, 0.6559], ["P", "4e", 0.352, 0.1495, 0.598], ["P", "4e", 0.3512, 0.6674, 0.2347], ["O", "4e", -0.0001, 0.1014, 0.6542], ["O", "4e", 0.0409, 0.1916, 0.1945], ["O", "4e", 0.1653, 0.2159, 0.5668], ["O", "4e", 0.2051, 0.532, 0.6978], ["O", "4e", 0.2252, 0.7338, 0.0768], ["O", "4e", 0.2203, 0.6022, 0.2532], ["O", "4e", 0.2534, 0.0132, 0.992], ["O", "4e", 0.2929, 0.0774, 0.4709], ["O", "4e", 0.468, 0.093, 0.7628], ["O", "4e", 0.4787, 0.1035, 0.2609], ["O", "4e", 0.4854, 0.742, 0.868]], "relaxed_in": "r²SCAN+U (U = 2.3 eV on Co)", "starting_structure": "a calculated one from the Alexandria database"}, "values": {"electron_mass_mₑ": "over 50", "electron_masses_by_direction_mₑ": {"at 12° from a": "over 50", "at 12° from the normal to the ab plane": "over 50", "along b": "over 50"}, "electron_density_of_states_mass_mₑ": 19, "effective_density_of_conduction_states_at_300_K_per_cm3": 2.1e+21, "conduction_bottom_at": "Γ", "distance_to_the_next_conduction_band_of_its_spin_eV": 0.02, "hole_mass_mₑ": "over 50", "hole_masses_by_direction_mₑ": {"at 14° from the normal to the ab plane": "over 50", "at 14° from a": "over 50", "along b": "over 50"}, "hole_density_of_states_mass_mₑ": 19, "effective_density_of_valence_states_at_300_K_per_cm3": 2.1e+21, "valence_top_at": "Γ", "distance_to_the_next_valence_band_of_its_spin_eV": 0.0}, "ground_state": {"method": "r²SCAN+U", "program": "dft", "energy_above_hull_meV_per_atom": 0, "magnetic_order": "antiferromagnetic", "kind_of_order_is_decided_in_this_method": false}, "notes_on_the_results": {"notes": ["Electrons, whose edge lies at Γ: 210 mₑ at 12° from a, 590 at 12° from the normal to the ab plane and 80000 along b, with a harmonic mean of 470. Their density-of-states mass, with all bands and valleys, is 19.4 mₑ. At the edge's own wavevector, the next band of its spin lies 0.05 eV higher. Among the states within 0.1 eV of the edge, that vertical distance falls to about 0.02 eV.", "Holes, whose edge lies at Γ: 64 mₑ at 14° from the normal to the ab plane, 130 at 14° from a and 3400 along b, with a harmonic mean of 130. Their density-of-states mass, with all bands and valleys, is 19.2 mₑ. At the edge's own wavevector, the next band of its spin lies 0.04 eV lower. Among the states within 0.1 eV of the edge, that vertical distance falls to zero.", "The remaining notes are on the crystal's structure and ground state.", "The magnetic order is undecided, since the lowest states are too close to rank with confidence."], "on_the_method": {"known_error": "We have no test on magnets or on bands as narrow as its electrons' and holes', whose masses depend strongly on the functional and the U, and whose real carriers often hop as small polarons."}}, "run_times": {"this_property": ["r²SCAN+U single point with band energies, 7 runs (64 atoms, 63 k-points, spin-polarised): from 73 s (bands at 24 k-points) to 8.6 min (bands at 160 k-points) on 16 vCPUs, summing to 26 min.", "BoltzTraP2, band interpolation and Boltzmann transport (64 atoms, 12 bands, 31 irreducible k-points): 3 s on 4 vCPUs (Intel Xeon).", "Together these used 6.9 vCPU-hours."]}}